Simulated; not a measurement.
{"formula": "Y2SnSe", "space_group": "R-3m", "property": "relaxed structure and formation energy", "method": {"name": "r²SCAN+rVV10", "program": "dft"}, "notes": ["A learned potential took the relaxation's first steps, and DFT finished it. No distortion of lower symmetry was looked for, except any that an order of spins or orbitals brings, so the crystal may be unstable against one.", "The values with spin–orbit coupling rest on a further run, with no atom moved. All the others leave it out.", "The hull is built from a list of measured and predicted phases of these elements, in the same method. Most of those were relaxed by a learned potential and then loosely by DFT, which in a few left the potential's cell as it was.", "In our tests the cohesive energies of 22 transition metals missed by 0.4 eV per atom on average, and a compound carries its elements' errors in proportion.", "The states at the Fermi level are averaged over about 0.1 eV.", "The formation energy is relative to hcp Y (ferromagnetic in r²SCAN+rVV10, unlike the real metal; the moments lower that metal by about 40 meV per Y atom), grey Sn and trigonal Se."], "structure": {"cell": {"a": 4.226, "c": 20.931}, "sites": [["Y", "6c", 0, 0, 0.2485], ["Sn", "3a", 0, 0, 0], ["Se", "3b", 0, 0, 0.5]], "relaxed_in": "r²SCAN+rVV10", "before_relaxation": {"source": "a calculated one from the Alexandria database", "space_group": "R-3m", "cell": {"a": 4.221, "c": 21.225}, "sites": [["Y", "6c", 0, 0, 0.2474], ["Sn", "3a", 0, 0, 0], ["Se", "3b", 0, 0, 0.5]]}}, "values": {"formation_energy_eV_per_atom": -1.47, "energy_above_hull_meV_per_atom": 35, "cohesive_energy_eV_per_atom": 5.18, "band_gap_eV": 0.0, "states_at_fermi_level_per_eV_per_atom": 0.24, "unenhanced_sommerfeld_coefficient_mJ_per_K2_per_mol_of_atoms": 0.57, "density_g_per_cm3": 5.78, "volume_Å3_per_atom": 26.98, "magnetic_order": "none", "formation_energy_with_spin_orbit_eV_per_atom": -1.473, "band_gap_with_spin_orbit_eV": 0.0, "states_at_fermi_level_with_spin_orbit_per_eV_per_atom": 0.25, "dimensions_of_bonding": 3, "is_polar": false, "nearest_neighbours_Å": {"Y–Se": 2.98, "Y–Sn": 3.02}, "neighbours": {"Y": "3 Se at 2.98 Å and 3 Sn at 3.02 Å", "Sn": "6 Y at 3.02 Å [octahedron]", "Se": "6 Y at 2.98 Å [SeY₆ octahedron]"}, "lowest_mixture_of_other_formulas": [{"formula": "Y3SnSe2", "space_group": "C2/c", "share_of_atoms": 0.667, "formation_energy_eV_per_atom": -1.709, "structure_is_from": "Alexandria"}, {"formula": "Y5Sn3Se", "space_group": "P6_3/mcm", "share_of_atoms": 0.25, "formation_energy_eV_per_atom": -1.234, "structure_is_by_analogy": true}, {"formula": "YSn2", "space_group": "Cmcm", "share_of_atoms": 0.083, "formation_energy_eV_per_atom": -0.69, "structure_is_from": "the Materials Project"}], "energy_above_that_mixture_meV_per_atom": 35}, "notes_on_the_results": {"notes": ["Through its 3 Se, Y shares edges with 3 Y, and corners with 9 Y (Y–Se–Y 90 to 180°). That count leaves out Sn.", "Another structure of this formula, one from Alexandria in space group I4_1/amd, lies 33 meV per atom below the crystal. That structure has a formation energy of −1.503 eV per atom and 27.1 Å³ per atom, and is listed with 8 atoms in its primitive cell. On its own mesh of k-points, that structure's gap is zero in r²SCAN+rVV10.", "No lower state came from starting with parallel spins.", "Its electrons could fill whole bands, but these overlap the next by at least 1.03 eV."], "on_the_method": {"known_error": "On compounds with a large volume per atom in our tests, it missed measured formation enthalpies by 0.06 eV per atom and volumes by 1.7% on average. Its competing phases and elements may have used any of our builds. Put on one zero, their energies agreed within 0.13 meV per atom in nine of ten, but about one magnetic run in fifty ended in another state."}}, "run_times": {"relaxation_and_ground_state": ["The learned potential PET-MAD, first guess at the structure, which DFT may not use (4 atoms): 11 s on 4 vCPUs (AMD EPYC).", "r²SCAN+rVV10 single point, 4 runs (4 atoms): from 6 s (338 k-points, light settings) to 8 s (338 k-points, spin-polarised, light settings) on 4 vCPUs (AMD EPYC), summing to 29 s.", "r²SCAN+rVV10 relaxation (4 atoms, 392 k-points, 4 steps): 10 s on 4 vCPUs (AMD EPYC).", "r²SCAN+rVV10 relaxation (4 atoms, 2,048 k-points, 4 steps): 12 s on 16 vCPUs (AMD EPYC).", "r²SCAN+rVV10 single point with band energies (4 atoms, 500 k-points, bands at 213 k-points): 11 s on 4 vCPUs (AMD EPYC).", "r²SCAN+rVV10 single point with density of states (4 atoms, 1,372 k-points): 13 s on 4 vCPUs (AMD EPYC).", "r²SCAN+rVV10+SOC single point with density of states (4 atoms, 1,372 k-points): 14 s on 16 vCPUs (AMD EPYC).", "Together these used 12 vCPU-minutes."]}}